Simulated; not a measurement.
{"material": "amorphous SiO₂/largely crystalline HfO₂ with an oxide layer of 50% Mo and 50% Pr", "family": "dipole layers between amorphous silica and largely crystalline hafnia", "design": {"dopant": "Pr", "codopant": "Mo", "share": 50}, "added_cations_1e14_per_cm2": {"Mo": 3.63, "Pr": 3.63}, "method": "Learned potentials made this structure. NEP89 quenched the two films, and PET-MAD relaxed them, and then, with every mass set to 25 u, melted the middle of the stack at 5000 K, held it at 3200 K for 4.5 ps, cooled it to 1400 K in 9 ps and then to 100 K, and relaxed it. r²SCAN in our DFT code at 500 eV (PAW, Γ point, dipole correction) then relaxed it for up to 12 steps, towards 0.12 eV/Å. Atoms tagged 0 stayed where the potentials put them, and those tagged 2 moved as one body. The undoped stacks' and crystalline oxides' values were calculated beforehand in our DFT code, with the same PAW files. A threshold shift is the vacuum step of a blank, which is the same stack with a layer of HfO₂, less this stack's. The learned potential is poor for open 4f shells, so it melted La in place of Pr, and only the DFT relaxation tells the two apart. There Pr is trivalent, with its 4f electrons held in the core, so their levels are left out of the gap.", "check_against_measurements": "This method missed its check: for six elements, differences between mean shifts were 0.32 V off, where 0.25 was allowed and predicting no change gives 0.44. That supports a large change's direction, and not its size. The other quantities are unchecked. No measured shift was compared for Mo. No measured shift was compared for Pr.", "limits": "There is no silicon channel, gate metal or fixed charge, and the layer was put at the interface by hand. The potentials have no explicit long-range electrostatics. PET-MAD's energies favour large dipoles more than r²SCAN's do, so it probably exaggerates differences between layers. The slab's free faces can set its gap. The melt's height is fixed by an assumed volume for each oxide, which the added thickness mostly repeats.", "note": "This is one small glass. Its step scatters from glass to glass by 0.6 to 1.2 V, depending on the layer, so only the mean of many is a prediction. A state's shares are as our DFT code divides it among the atoms, and another division would give other shares.", "caution": "Some of these results are doubtful; see the notes after them.", "zero_of_the_shifts": "The blank only adds HfO₂ to HfO₂, which should shift nothing, yet its vacuum step lies 0.26 ± 0.05 V from that of the stack with no layer, for an unknown cause. So the zero of these shifts is unsure by about that much, and those from the blank were mostly more negative than the measured ones.", "threshold_shift_of_all_cells_V": {"mean": -0.447, "standard_error": 0.077, "cells": 127, "mean_from_the_stack_with_no_layer": -0.185}, "r2SCAN": {"vacuum_step_hafnia_less_silica_eV": -1.268, "slab_gap_eV": 2.391, "highest_filled_state_shares": {"O": 0.95, "Si": 0.02, "Hf": 0.0, "Mo": 0.0, "Pr": 0.02}, "lowest_empty_state_shares": {"O": 0.39, "Si": 0.01, "Hf": 0.01, "Mo": 0.59, "Pr": 0.0}, "threshold_shift_V": -0.358, "largest_force_left_eV_per_angstrom": 0.07, "dopants": {"Mo": {"effective_coordination_number": 4.06, "oxygen_bond_angstrom": 1.796, "share_of_its_oxygens_on_Si": 0.22, "share_of_its_oxygens_on_Hf": 0.5}, "Pr": {"effective_coordination_number": 5.78, "oxygen_bond_angstrom": 2.41, "share_of_its_oxygens_on_Si": 0.24, "share_of_its_oxygens_on_Hf": 0.57}}, "Si_O_Si_bridges": 45, "oxygens_on_one_Si": 7, "O_O_bonds": 0}, "structure_from_the_learned_potentials": {"cell_angstrom": [10.5, 10.5, 30.0], "elements": "O Si O O O O O O O O O O O Si Si Si O O Si Si O O O O Si Si O Si Si O Si O Si O O O O Si O Si Si O O O Si O O O O O Si O O O O O O O Si O Si O Si O O Si Si Si Si O O O O Hf O O O Hf O O O Hf O O Hf O O Hf Hf O O Hf O O O O Hf O O O O Hf Hf O Hf O Hf Hf O Hf O O O Hf O O Hf O O Hf O O O Hf Hf O Hf O O O O Hf Hf O O Hf O O O O O Hf O O Mo Pr Pr O O Mo O O Pr O O O O O O O O O Mo O Pr O O O O Mo", "tags": "10011000111011110011001000001110011011000111110101101001111000011100110012112122211122112221111112212122222121121222112122112111221221122111222111111111111111111111111111", "positions_angstrom": [[7.761, 8.582, 12.187], [8.002, 7.991, 6.068], [7.133, 3.147, 7.439], [7.954, 6.561, 9.522], [1.253, 6.106, 10.616], [8.863, 3.274, 5.531], [6.727, 7.056, 5.681], [1.797, 2.548, 8.518], [9.909, 7.284, 12.047], [1.095, 9.121, 14.292], [2.891, 7.446, 15.329], [3.029, 1.208, 6.604], [10.028, 10.01, 12.141], [5.73, 1.187, 13.846], [9.96, 3.398, 11.708], [2.233, 8.017, 14.005], [7.755, 9.486, 5.406], [6.931, 1.698, 5.182], [5.16, 5.078, 11.661], [3.553, 10.092, 12.205], [6.109, 5.636, 7.814], [7.339, 0.576, 7.542], [10.481, 3.49, 10.196], [2.779, 5.827, 8.419], [5.842, 5.8, 6.227], [6.678, 1.872, 8.309], [9.803, 2.257, 7.987], [6.895, 0.259, 5.984], [4.326, 8.838, 9.525], [1.629, 6.666, 13.233], [0.614, 6.207, 12.096], [10.271, 7.116, 8.199], [10.006, 3.238, 6.668], [2.115, 0.314, 11.9], [5.656, 3.492, 11.81], [5.298, 10.439, 5.986], [5.906, 5.197, 10.19], [6.922, 2.553, 11.467], [10.113, 4.796, 7.114], [2.876, 5.554, 6.82], [8.895, 7.682, 8.857], [7.001, 2.021, 9.914], [8.347, 3.306, 11.828], [4.399, 9.852, 10.818], [9.265, 8.685, 11.574], [0.12, 2.059, 12.414], [8.03, 8.326, 7.652], [3.664, 5.519, 11.098], [1.516, 6.285, 6.235], [4.372, 0.616, 13.178], [0.573, 0.66, 11.647], [4.183, 9.732, 8.151], [6.799, 1.384, 12.618], [0.881, 2.665, 6.019], [4.234, 6.1, 6.096], [9.26, 8.794, 9.969], [3.301, 8.684, 12.935], [3.053, 7.889, 9.864], [2.742, 6.292, 9.985], [3.01, 3.944, 6.626], [10.464, 6.344, 6.775], [6.355, 4.455, 5.411], [4.367, 0.51, 7.189], [10.454, 4.728, 12.523], [0.345, 0.912, 10.058], [6.361, 6.362, 9.228], [2.219, 2.569, 6.938], [7.271, 3.165, 5.826], [0.364, 2.275, 9.195], [5.595, 7.812, 9.371], [9.401, 7.14, 5.769], [5.075, 1.674, 8.092], [8.195, 8.54, 14.819], [9.124, 10.096, 24.39], [9.308, 2.109, 18.849], [7.386, 2.093, 21.181], [5.624, 8.632, 22.997], [9.407, 6.182, 20.549], [2.124, 0.855, 22.81], [2.125, 3.38, 22.998], [7.374, 0.889, 24.766], [6.474, 5.35, 17.773], [7.402, 7.312, 17.193], [2.008, 2.303, 19.128], [7.373, 7.514, 23.287], [3.872, 6.14, 24.758], [5.701, 6.981, 19.007], [4.169, 3.405, 19.281], [2.124, 10.097, 24.392], [3.875, 8.948, 24.818], [9.122, 0.849, 22.807], [5.841, 0.82, 20.668], [7.951, 5.932, 14.094], [3.375, 0.286, 17.847], [0.349, 4.838, 20.872], [7.284, 7.114, 21.096], [9.095, 1.045, 20.685], [3.874, 0.89, 24.762], [2.124, 8.63, 22.999], [0.765, 0.868, 17.067], [5.625, 6.106, 22.805], [2.112, 5.706, 20.61], [3.874, 2.265, 23.291], [9.124, 3.375, 23.002], [5.624, 4.849, 24.387], [7.371, 3.699, 24.817], [3.872, 7.516, 23.288], [1.989, 0.906, 20.719], [7.373, 8.948, 24.813], [7.131, 8.49, 19.239], [3.88, 1.772, 21.008], [0.375, 3.696, 24.817], [0.337, 1.99, 21.264], [5.625, 10.098, 24.39], [9.126, 8.627, 22.999], [0.371, 6.138, 24.767], [6.619, 8.933, 16.017], [3.736, 7.131, 21.123], [9.127, 6.099, 22.806], [0.721, 8.584, 19.286], [2.118, 6.104, 22.808], [3.875, 3.699, 24.816], [0.547, 7.481, 21.106], [9.398, 6.851, 17.486], [0.374, 7.51, 23.292], [10.429, 8.603, 17.309], [5.373, 6.038, 20.767], [7.588, 10.141, 20.457], [0.375, 8.946, 24.818], [7.373, 6.14, 24.758], [5.573, 1.81, 19.023], [2.124, 4.848, 24.39], [7.373, 2.262, 23.292], [9.096, 8.043, 19.429], [0.479, 6.451, 18.827], [0.374, 2.262, 23.291], [5.624, 3.382, 22.996], [8.388, 5.558, 18.875], [3.81, 4.523, 21.013], [0.133, 10.452, 19.848], [5.627, 0.856, 22.81], [9.124, 4.847, 24.39], [0.372, 0.887, 24.762], [0.519, 3.608, 17.064], [3.829, 9.278, 18.45], [9.319, 3.987, 15.104], [2.06, 6.032, 16.823], [5.216, 9.543, 19.734], [2.508, 8.005, 18.275], [4.652, 4.291, 15.165], [2.972, 4.091, 15.485], [5.906, 4.47, 19.558], [6.938, 1.908, 16.994], [7.655, 4.198, 16.62], [5.246, 5.756, 15.985], [5.062, 3.683, 17.277], [5.541, 2.598, 14.734], [4.864, 8.711, 17.114], [2.887, 4.971, 18.788], [6.067, 6.38, 12.276], [5.762, 7.852, 14.421], [4.604, 4.835, 13.465], [0.471, 2.216, 18.082], [8.906, 1.804, 15.69], [9.959, 10.035, 15.416], [2.493, 9.608, 20.093], [10.268, 5.915, 16.021], [7.326, 9.917, 17.636], [6.263, 0.239, 15.062], [7.124, 7.31, 13.446]]}, "structure_after_r2SCAN": {"cell_angstrom": [10.5, 10.5, 30.0], "elements": "O Si O O O O O O O O O O O Si Si Si O O Si Si O O O O Si Si O Si Si O Si O Si O O O O Si O Si Si O O O Si O O O O O Si O O O O O O O Si O Si O Si O O Si Si Si Si O O O O Hf O O O Hf O O O Hf O O Hf O O Hf Hf O O Hf O O O O Hf O O O O Hf Hf O Hf O Hf Hf O Hf O O O Hf O O Hf O O Hf O O O Hf Hf O Hf O O O O Hf Hf O O Hf O O O O O Hf O O Mo Pr Pr O O Mo O O Pr O O O O O O O O O Mo O Pr O O O O Mo", "tags": "10011000111011110011001000001110011011000111110101101001111000011100110012112122211122112221111112212122222121121222112122112111221221122111222111111111111111111111111111", "positions_angstrom": [[7.683, 8.618, 12.068], [8.002, 7.991, 6.068], [7.133, 3.147, 7.439], [7.941, 6.576, 9.533], [1.196, 6.147, 10.588], [8.863, 3.274, 5.531], [6.727, 7.056, 5.681], [1.797, 2.548, 8.518], [9.85, 7.317, 12.039], [1.046, 9.176, 14.143], [2.808, 7.509, 15.278], [3.029, 1.208, 6.604], [9.933, 10.059, 12.125], [5.644, 1.229, 13.734], [9.945, 3.418, 11.676], [2.185, 8.069, 13.939], [7.755, 9.486, 5.406], [6.931, 1.698, 5.182], [5.094, 5.056, 11.621], [3.502, 10.104, 12.141], [6.109, 5.636, 7.814], [7.339, 0.576, 7.542], [10.469, 3.511, 10.171], [2.779, 5.827, 8.419], [5.842, 5.8, 6.227], [6.678, 1.872, 8.309], [9.803, 2.257, 7.987], [6.895, 0.259, 5.984], [4.311, 8.832, 9.514], [1.592, 6.693, 13.189], [0.562, 6.242, 12.069], [10.271, 7.116, 8.199], [10.006, 3.238, 6.668], [2.056, 0.295, 11.826], [5.635, 3.47, 11.749], [5.298, 10.439, 5.986], [5.877, 5.17, 10.158], [6.911, 2.552, 11.432], [10.113, 4.796, 7.114], [2.876, 5.554, 6.82], [8.895, 7.682, 8.857], [7.039, 2.012, 9.894], [8.333, 3.31, 11.836], [4.38, 9.865, 10.781], [9.212, 8.714, 11.539], [0.112, 2.087, 12.385], [8.03, 8.326, 7.652], [3.603, 5.478, 11.034], [1.516, 6.285, 6.235], [4.28, 0.68, 13.08], [0.521, 0.671, 11.625], [4.183, 9.732, 8.151], [6.769, 1.364, 12.552], [0.881, 2.665, 6.019], [4.234, 6.1, 6.096], [9.285, 8.813, 9.938], [3.282, 8.7, 12.879], [3.024, 7.899, 9.851], [2.697, 6.305, 9.969], [3.01, 3.944, 6.626], [10.464, 6.344, 6.775], [6.355, 4.455, 5.411], [4.367, 0.51, 7.189], [10.404, 4.758, 12.494], [0.292, 0.924, 10.04], [6.346, 6.358, 9.232], [2.219, 2.569, 6.938], [7.271, 3.165, 5.826], [0.36, 2.284, 9.186], [5.575, 7.804, 9.366], [9.401, 7.14, 5.769], [5.075, 1.674, 8.092], [8.073, 8.525, 14.703], [8.829, 10.122, 24.115], [9.009, 2.075, 18.521], [7.1, 2.114, 20.903], [5.329, 8.659, 22.722], [9.146, 6.195, 20.309], [1.829, 0.882, 22.535], [1.83, 3.407, 22.724], [7.08, 0.916, 24.491], [6.29, 5.349, 17.575], [7.175, 7.32, 17.009], [1.666, 2.306, 18.832], [7.078, 7.54, 23.012], [3.578, 6.166, 24.483], [5.455, 6.983, 18.769], [3.921, 3.402, 19.049], [1.83, 10.124, 24.117], [3.58, 8.974, 24.543], [8.827, 0.876, 22.532], [5.564, 0.818, 20.407], [7.804, 5.916, 13.956], [3.115, 0.244, 17.569], [0.088, 4.861, 20.632], [7.002, 7.142, 20.846], [8.808, 1.076, 20.406], [3.58, 0.916, 24.487], [1.83, 8.657, 22.724], [0.59, 0.789, 16.827], [5.33, 6.133, 22.53], [1.839, 5.723, 20.328], [3.579, 2.291, 23.016], [8.829, 3.402, 22.727], [5.329, 4.876, 24.112], [7.076, 3.726, 24.542], [3.578, 7.542, 23.014], [1.687, 0.939, 20.442], [7.078, 8.974, 24.538], [6.893, 8.499, 19.035], [3.588, 1.805, 20.712], [0.08, 3.723, 24.542], [0.034, 2.025, 20.987], [5.33, 10.125, 24.115], [8.831, 8.653, 22.724], [0.076, 6.164, 24.492], [6.449, 8.942, 15.848], [3.446, 7.148, 20.843], [8.833, 6.126, 22.531], [0.483, 8.608, 19.039], [1.824, 6.13, 22.533], [3.58, 3.726, 24.541], [0.276, 7.5, 20.843], [9.176, 6.878, 17.242], [0.079, 7.537, 23.017], [10.203, 8.618, 17.074], [5.08, 6.053, 20.504], [7.316, 10.148, 20.243], [0.08, 8.973, 24.543], [7.079, 6.167, 24.483], [5.321, 1.803, 18.764], [1.829, 4.874, 24.115], [7.078, 2.289, 23.017], [8.855, 8.04, 19.184], [0.252, 6.462, 18.57], [0.08, 2.288, 23.016], [5.329, 3.408, 22.721], [8.16, 5.559, 18.642], [3.522, 4.53, 20.758], [-0.151, 10.462, 19.608], [5.332, 0.882, 22.535], [8.829, 4.874, 24.115], [0.077, 0.914, 24.487], [0.319, 3.567, 16.708], [3.59, 9.252, 18.196], [9.112, 3.992, 14.9], [1.804, 6.008, 16.596], [4.946, 9.54, 19.507], [2.287, 7.952, 18.079], [4.511, 4.308, 15.057], [2.806, 4.178, 15.282], [5.636, 4.469, 19.33], [6.768, 1.896, 16.786], [7.46, 4.191, 16.417], [5.106, 5.797, 15.826], [4.87, 3.663, 17.021], [5.461, 2.627, 14.604], [4.676, 8.728, 16.895], [2.643, 4.934, 18.515], [5.96, 6.427, 12.154], [5.643, 7.886, 14.252], [4.556, 4.841, 13.335], [0.179, 2.179, 17.74], [8.803, 1.775, 15.533], [9.811, 10.05, 15.198], [2.216, 9.656, 19.824], [10.068, 5.922, 15.803], [7.118, 9.942, 17.464], [6.152, 0.268, 14.946], [7.03, 7.328, 13.311]]}, "notes_on_the_results": {"known_limit": "Where our DFT code holds a lanthanide's 4f shell in the core, it uses pslibrary's PAW files with an added f projector. That projector was set by agreement with VASP, so a repeat in VASP isn't wholly independent. "}, "run_times": ["melt and quench of 2 cells with the learned potential PET-MAD, 64 runs (170 atoms): 4,188 to 8,327 s each on 4 vCPUs (AMD EPYC).", "r²SCAN relaxation in our DFT code, 128 runs (170 atoms): 178 to 1,289 s each on 16 vCPUs (AMD EPYC, Intel Xeon).", "HSE06 single point in our DFT code, 4 runs (170 atoms): 519 to 1,327 s each on 16 vCPUs (AMD EPYC, Intel Xeon)."]}